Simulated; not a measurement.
{"formula": "V2Mo3Cr4", "space_group": "P-3m1", "property": "relaxed structure and formation energy", "method": {"name": "r²SCAN", "program": "dft", "known_error": "On magnetic metals in our tests, it missed measured formation enthalpies by 0.08 eV per atom and volumes by 2% on average. Its competing phases and elements may have used any of our builds. Put on one zero, their energies agreed within 0.13 meV per atom in nine of ten, but about one magnetic run in fifty ended in another state."}, "notes": ["A learned potential took the relaxation's first steps, and DFT finished it. No distortion of lower symmetry was looked for, except any that an order of spins or orbitals brings, so the crystal may be unstable against one.", "The hull is built from a list of measured and predicted phases of these elements, in the same method. Most of those were relaxed by a learned potential and then loosely by DFT, which in a few left the potential's cell as it was.", "In our tests the cohesive energies of 22 transition metals missed by 0.4 eV per atom on average, and a compound carries its elements' errors in proportion.", "The states at the Fermi level are averaged over about 0.1 eV.", "A label such as Mo1 counts that element's sites, in the structure's order.", "The formation energy is relative to bcc V, bcc Mo and antiferromagnetic bcc Cr.", "Our list of phases has no other structure of this formula, so none was compared.", "r²SCAN puts the magnetic metals Cr, Fe and Co too low in energy beside many of their compounds, so one that has been made can seem unstable, most of all where that element is among its competing phases. In our tests, the formation energies of CoSb, Co₂P, Zr₂Co, HfCo₂, FeGe, FeSi and Cr₃Si lay about 0.1 to 0.2 eV per atom above measured ones, but those of Pt's alloys with Cr or Fe (CrPt₃, FePt, FePt₃ and Fe₃Pt) lay about as far below.", "r²SCAN can give a metal moments that are too large, or that the real one lacks, and can choose the wrong order."], "structure": {"cell": {"a": 4.254, "c": 7.803}, "sites": [["V", "2d", "1/3", "2/3", 0.2169], ["Mo", "1a", 0, 0, 0], ["Mo", "2d", "1/3", "2/3", 0.5591], ["Cr", "2c", 0, 0, 0.3303], ["Cr", "2d", "1/3", "2/3", 0.8903]], "relaxed_in": "r²SCAN", "before_relaxation": {"source": "a calculated one from the Alexandria database", "space_group": "P-3m1", "cell": {"a": 4.237, "c": 7.776}, "sites": [["V", "2d", "1/3", "2/3", 0.2156], ["Mo", "1a", 0, 0, 0], ["Mo", "2d", "1/3", "2/3", 0.5621], ["Cr", "2c", 0, 0, 0.331], ["Cr", "2d", "1/3", "2/3", 0.8904]]}}, "values": {"formation_energy_eV_per_atom": 0.058, "energy_above_hull_meV_per_atom": 134, "cohesive_energy_eV_per_atom": 4.41, "band_gap_eV": 0.0, "states_at_fermi_level_per_eV_per_atom": 0.53, "unenhanced_sommerfeld_coefficient_mJ_per_K2_per_mol_of_atoms": 1.25, "density_g_per_cm3": 8.12, "volume_Å3_per_atom": 13.59, "magnetic_order": "antiferromagnetic", "kind_of_order_is_decided_in_this_method": true, "net_moment_μB_per_formula_unit": 0.0, "dimensions_of_bonding": 3, "is_polar": false, "nearest_neighbours_Å": {"V–Cr": 2.55, "Mo–Cr": 2.58}, "neighbours": {"V": "7 Cr (1 at 2.55, 3 at 2.59 and 3 at 2.61 Å) and 7 Mo (1 at 2.67, 3 at 2.98 and 3 at 3.01 Å)", "Mo1": "8 Cr (2 at 2.58 and 6 at 2.60 Å) and 6 V at 2.98 Å", "Mo2": "7 Cr (1 at 2.58, 3 at 2.60 and 3 at 3.04 Å), 3 Mo at 2.62 Å and 4 V (1 at 2.67 and 3 at 3.01 Å)", "Cr1": "7 Mo (1 at 2.58, 3 at 2.60 and 3 at 3.04 Å), 3 V at 2.61 Å and 4 Cr (1 at 2.65 and 3 at 3.00 Å)", "Cr2": "4 V (1 at 2.55 and 3 at 2.59 Å), 4 Mo (1 at 2.58 and 3 at 2.60 Å) and 6 Cr (3 at 2.99 and 3 at 3.00 Å)"}, "lowest_mixture_of_other_formulas": [{"formula": "V2Mo3", "space_group": "R-3m", "share_of_atoms": 0.556, "formation_energy_eV_per_atom": -0.137, "structure_is_from": "Alexandria"}, {"formula": "Cr", "share_of_atoms": 0.444}], "energy_above_that_mixture_meV_per_atom": 134}, "run_times": {"relaxation_and_ground_state": ["The learned potential PET-OMat, first guess at the structure, which DFT may not use (9 atoms): 10 s on 4 vCPUs (AMD EPYC).", "r²SCAN single point, 3 runs (9 atoms, spin-polarised): from 30 s (108 k-points) to 4.3 min (375 k-points, light settings) on 4 vCPUs (AMD EPYC), summing to 5.7 min.", "r²SCAN relaxation, 6 runs (spin-polarised): from 17 s (9 atoms, 375 k-points, 6 steps) to 37 s (18 atoms, 450 k-points, 5 steps) on 16 vCPUs (AMD EPYC), summing to 2.4 min.", "r²SCAN single point, 36 runs (9 atoms, light settings): from 9 s (375 k-points) to 44 s (375 k-points, spin-polarised) on 4 vCPUs (AMD EPYC), summing to 15 min.", "r²SCAN single point, 23 runs (spin-polarised): from 7 s (18 atoms, 225 k-points, light settings) to 23 s (18 atoms, 288 k-points, light settings) on 16 vCPUs (AMD EPYC), summing to 6.0 min.", "r²SCAN single point with band energies (18 atoms, 450 k-points, bands at 115 k-points, spin-polarised): 45 s on 16 vCPUs (AMD EPYC).", "Together these used 3.9 vCPU-hours."]}}